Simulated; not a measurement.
{"what": "The passage of one Pd atom through monolayer 1H-MoS₂ with two S vacancies, one in each face and as close as they can be.", "series": ["Metals through monolayer 1H-MoS₂ with two S vacancies, one in each face and as close as they can be (the metal changes)", "Pd through monolayer 1H-MoS₂ with two S vacancies, one in each face and as close as they can be, under biaxial tension (the strain changes)", "Pd through openings in monolayer 1H-MoS₂ (the opening changes)", "Pd through sheets with two chalcogen vacancies, one in each face and as close as they can be (the sheet changes)"], "method": "Plane-wave PAW DFT in our DFT code, with a smooth cutoff about 450 eV, Gaussian smearing of 0.01 eV, a dipole correction and a search for lower electronic states at each minimum and top. Structures, and every value that names no other method, are from r²SCAN+rVV10 on Γ alone, at its own lattice constant. The values of HSE06+rVV10, rev-vdW-DF2, RPBE are single points at those structures, and not their own minima or saddles. HSE06's rVV10 has our DFT code's own fitted damping. RPBE has no dispersion. Each value under energies includes the change that r²SCAN+rVV10 gave on a Γ-centred 3×3 k-mesh. The periodic cell is neutral, with one guest, and the sheet free-standing, with no substrate, metal film or field. Energies are static, with no zero-point or thermal terms, and with collinear spin and no spin–orbit coupling.", "search": "The learned potential PET-MAD-S 1.6 proposed the structures: it dropped the atom on up to ten spots of each face (or of one, where they're alike) and put it at 16 random places in the sheet, all within 2.4 Å of the defect's middle, and relaxed 7 ways through, of which 1 had its minima relaxed in DFT. The minima and tops given here were then relaxed in r²SCAN+rVV10, with every atom free and the cell fixed, the tops by a climbing elastic band. The atom was also dropped into the widest channel in r²SCAN+rVV10 itself. The path is the lowest over all those hops, which may be joined through copies by symmetry. Hops that looked far lower than the highest weren't climbed. No path was tried on which the atom stays behind in place of one of the sheet's, so a lower route may exist.", "lab_check": "The barriers are unchecked, as we found no measured one for a metal's passage through a known opening. Against related measurements, mostly on supported sheets or bulk crystals, r²SCAN+rVV10 missed two of our marks. Taking a top under the free atom's energy plus 0.3 eV as passable, it gave 4 of 5 reported outcomes (3 of them inferred with DFT's help), but not the only one that was blocked, Au at bilayer silica. For K on graphene it gave a binding 46% (0.46 eV) stronger, and a height just over 7% lower, than those on graphite, against marks of 25% and 7%. It met our marks on 6 bond lengths in graphene's holes (1.2% off on average; 4 are EXAFS fits of N-doped carbon powders) and on adatoms' sites and magnetism (5 of 6 right, but not Co's site).", "known_errors": "The search can miss a lower path or minimum. A second one, with other random starts and twice the effort, moved 5 of 58 random cases' barriers by over 0.1 eV: one down by 0.4 eV (53%), and four up by 8 to 14%. Another learned potential led DFT to a barrier over 0.1 eV lower in 2 of 27 (by 4 to 5%), and to such a deeper minimum in 1 of 28 (by 7% of its binding). Cells about twice as large moved 10 barriers by 0.05 eV on average (1.5% of their mean, but 45% of the smallest), and their binding energies by up to 7%, though the cases that depend most on the k-mesh weren't among them. In 4 cases VASP, on the same structures, differed by up to 0.02 eV in the barrier (at most 8%) and up to 0.13 eV in the binding energy (29% of that one).", "definitions": "A minimum counts if the guest has pulled none of the sheet's atoms from its place and lies within 3.2 Å of the defect's axis, or else only where no other was found. A landing is the lowest such one that an atom dropped from that side relaxed into, which can lie within the sheet, or at which the proposed paths stopped at over 2.1 Å from the middle on that side, if the way from there has the same top. A barrier is the path's top over that landing, so it leaves out the energy to get away again afterwards. The binding energy is the free atom's and the empty sheet's, less that of the deepest minimum that counts, which needn't lie on the path. A height is over the sheet's middle plane, as that lies about the atom. The solid metal is fcc Pd.", "empty_sheet": {"cell": "Mo27S52", "unstrained_lattice_constant_A": 3.172, "faces_are_alike": true, "widest_straight_channel_radius_to_the_nuclei_A": 1.73, "cell_moment_muB": {"r²SCAN+rVV10": 0.0, "HSE06+rVV10": 0.0, "rev-vdW-DF2": 0.0, "RPBE": 0.0}, "highest_filled_and_lowest_empty_level_from_the_upper_vacuum_eV": {"r²SCAN+rVV10": [-6.07, -4.88], "HSE06+rVV10": [-6.38, -4.7]}, "about": "This is the lowest form that was found from starts near the plain cut. One whose atoms have hopped to other sites could be lower.", "largest_move_as_the_opening_relaxed_A": 0.18}, "free_atom_moment_muB": {"r²SCAN+rVV10": 0.0, "HSE06+rVV10": 0.0, "rev-vdW-DF2": 0.0, "RPBE": 0.0}, "energies": {"barrier_from_above_eV": {"r²SCAN+rVV10": 3.83, "HSE06+rVV10": 3.83, "rev-vdW-DF2": 3.73, "RPBE": 4.16}, "binding_energy_eV": {"r²SCAN+rVV10": 4.32, "HSE06+rVV10": 3.93, "rev-vdW-DF2": 3.98, "RPBE": 3.05}, "top_over_the_free_atom_eV": {"r²SCAN+rVV10": -0.49, "HSE06+rVV10": -0.1, "rev-vdW-DF2": -0.25, "RPBE": 1.11}, "deepest_minimum_over_the_solid_metal_eV": {"r²SCAN+rVV10": 0.12}, "top_over_the_solid_metal_eV": {"r²SCAN+rVV10": 3.95}, "deepest_minimum_over_an_adatom_on_the_perfect_sheet_eV": {"r²SCAN+rVV10": -1.67, "HSE06+rVV10": -1.78, "rev-vdW-DF2": -1.64, "RPBE": -1.52}, "top_over_an_adatom_on_the_perfect_sheet_eV": {"r²SCAN+rVV10": 2.16, "HSE06+rVV10": 2.06, "rev-vdW-DF2": 2.1, "RPBE": 2.64}}, "agreement": {"barrier_from_above": "The 4 functionals span 0.43 eV (11% of r²SCAN+rVV10's value), and agree on the sign.", "binding_energy": "The 4 functionals span 1.27 eV (29% of r²SCAN+rVV10's value), and agree on the sign.", "top_over_the_free_atom": "The 4 functionals span 1.60 eV (327% of r²SCAN+rVV10's value), and differ in sign."}, "rates": {"about": "log₁₀ of the passages a second of an atom at the upper landing, by Arrhenius's law with an assumed, and not calculated, attempt frequency of 10¹³ per second. It leaves out getting away on the far side, and the atom's leaving by easier ways.", "at_100_C": {"r²SCAN+rVV10": -38.7, "HSE06+rVV10": -38.7, "rev-vdW-DF2": -37.4, "RPBE": -43.2, "spread_in_decades": 5.8}, "at_400_C": {"r²SCAN+rVV10": -15.7, "HSE06+rVV10": -15.7, "rev-vdW-DF2": -14.9, "RPBE": -18.1, "spread_in_decades": 3.2}}, "landing_from_above": {"height_A": 2.04, "nearest_neighbours_A": {"Mo": [2.65, 2.65, 2.65]}, "guest_hirshfeld_moment_muB": 0.0, "guest_bader_charge_e": -0.11, "largest_move_of_a_sheet_atom_A": 0.06, "cell_moment_muB": {"r²SCAN+rVV10": 0.0, "HSE06+rVV10": 0.0, "rev-vdW-DF2": 0.0, "RPBE": 0.0}, "highest_filled_and_lowest_empty_level_from_the_upper_vacuum_eV": {"r²SCAN+rVV10": [-5.91, -4.63], "HSE06+rVV10": [-6.22, -4.46]}}, "top_of_the_path": {"height_A": -0.31, "nearest_neighbours_A": {"Mo": [2.28, 2.28, 2.28]}, "guest_hirshfeld_moment_muB": 0.0, "guest_bader_charge_e": -0.63, "largest_move_of_a_sheet_atom_A": 0.62, "cell_moment_muB": {"r²SCAN+rVV10": 0.0, "HSE06+rVV10": 0.0, "rev-vdW-DF2": 0.0, "RPBE": 0.0}, "highest_filled_and_lowest_empty_level_from_the_upper_vacuum_eV": {"r²SCAN+rVV10": [-5.67, -5.05], "HSE06+rVV10": [-6.01, -4.99]}, "energy_of_bending_the_sheet_alone_eV": 3.99}, "path": {"about": "From above to below, in r²SCAN+rVV10, without the finer mesh. Energies count from the landing from above, and the images' include the smearing's entropy.", "steps": [{"minimum_eV": 0.0, "height_A": 2.04, "nearest_neighbours_A": {"Mo": [2.65, 2.65, 2.65]}}, {"hop": "climbed", "top_eV": 3.84, "images_height_A": [2.04, 1.62, 1.09, 0.35, -0.31, -1.08, -1.62, -2.04], "images_eV": [0.0, 0.94, 2.97, 3.84, 3.84, 3.01, 0.94, 0.0], "images_cell_moment_muB": [0, 0, 0, 0, 0, 0, 0, 0]}, {"minimum_eV": 0.0, "height_A": -2.04, "nearest_neighbours_A": {"Mo": [2.65, 2.65, 2.65]}}], "crosses_this_far_from_the_axis_A": 0.0}, "structures": {"about": "Cartesian positions in Å, from r²SCAN+rVV10, of the guest and of 24 of the sheet's atoms about its way.", "cell": [[14.276, 8.242, 0.0], [-14.276, 8.242, 0.0], [0.0, 0.0, 17.0]], "empty": ["Mo 3.12 -1.80 0.00", "Mo 1.43 0.82 0.00", "S 3.05 0.02 1.55", "S 3.05 0.02 -1.55", "Mo 4.71 0.92 0.00", "Mo -1.43 0.82 0.00", "Mo -3.15 3.62 0.00", "S -1.54 2.63 1.55", "S -1.54 2.63 -1.55", "Mo 0.00 3.60 0.00", "S 1.54 2.63 1.55", "S 1.54 2.63 -1.55", "Mo 3.15 3.62 0.00", "Mo -1.56 -4.54 0.00", "Mo -3.12 -1.80 0.00", "S -1.51 -2.65 1.55", "S -1.51 -2.65 -1.55", "Mo 1.56 -4.54 0.00", "Mo 0.00 -1.65 0.00", "S 1.51 -2.65 1.55", "S 1.51 -2.65 -1.55", "Mo -4.71 0.92 0.00", "S -3.05 0.02 1.55", "S -3.05 0.02 -1.55"], "landing_from_above": ["Pd 0.00 0.00 2.04", "Mo 3.13 -1.81 0.01", "Mo 1.48 0.85 0.01", "S 3.07 0.02 1.56", "S 3.07 0.01 -1.56", "Mo 4.72 0.92 0.00", "Mo -1.48 0.85 0.01", "Mo -3.16 3.63 0.00", "S -1.55 2.65 1.56", "S -1.54 2.66 -1.56", "Mo 0.00 3.61 0.00", "S 1.55 2.65 1.56", "S 1.54 2.66 -1.56", "Mo 3.16 3.63 0.00", "Mo -1.57 -4.55 0.00", "Mo -3.13 -1.81 0.00", "S -1.52 -2.67 1.56", "S -1.53 -2.66 -1.56", "Mo 1.57 -4.55 0.00", "Mo 0.00 -1.71 0.01", "S 1.52 -2.67 1.56", "S 1.53 -2.66 -1.56", "Mo -4.72 0.92 0.00", "S -3.07 0.02 1.56", "S -3.07 0.01 -1.56"], "top_of_the_path": ["Pd 0.00 0.00 -0.33", "Mo 3.12 -1.80 -0.02", "Mo 1.96 1.13 -0.03", "S 3.24 0.01 1.59", "S 3.28 0.02 -1.62", "Mo 4.85 0.90 0.00", "Mo -1.96 1.13 -0.03", "Mo -3.21 3.75 0.00", "S -1.63 2.80 1.59", "S -1.65 2.83 -1.62", "Mo 0.00 3.61 -0.02", "S 1.63 2.80 1.59", "S 1.65 2.83 -1.62", "Mo 3.21 3.75 0.00", "Mo -1.64 -4.65 0.00", "Mo -3.12 -1.80 -0.02", "S -1.61 -2.81 1.59", "S -1.62 -2.84 -1.62", "Mo 1.64 -4.65 0.00", "Mo 0.00 -2.26 -0.03", "S 1.61 -2.81 1.59", "S 1.62 -2.84 -1.62", "Mo -4.85 0.90 0.00", "S -3.24 0.01 1.59", "S -3.27 0.02 -1.62"]}, "run_times": ["relaxation with r²SCAN+rVV10 in our DFT code (3 atoms): 6 s on 8 vCPUs (AMD EPYC).", "starting structures, relaxed by the learned potential PET-MAD-S 1.6 (79 atoms): 47 s on 4 vCPUs (AMD EPYC).", "r²SCAN+rVV10 relaxations in our DFT code, with searches for lower electronic states, 17 runs (79 to 80 atoms): 88 to 250 s each on 16 vCPUs (AMD EPYC).", "a search for resting places and paths, by the learned potential PET-MAD-S 1.6 (80 atoms): 881 s on 8 vCPUs (Intel Xeon).", "r²SCAN+rVV10 climbing elastic band in our DFT code, with a search for lower electronic states at its top (80 atoms): 348 s on 16 vCPUs (AMD EPYC).", "single points in our DFT code, with searches for lower electronic states, by r²SCAN+rVV10, rev-vdW-DF2, RPBE, 4 runs (1 to 80 atoms): 143 to 746 s each on 16 vCPUs (AMD EPYC).", "HSE06+rVV10 single point in our DFT code, started from r²SCAN+rVV10's, with searches for lower electronic states, 3 runs (1 to 80 atoms): 25 to 81 s each on one H200.", "single points in our DFT code, with searches for lower electronic states, by r²SCAN+rVV10 (79 atoms): 919 s on 16 vCPUs (AMD EPYC).", "HSE06+rVV10 single point in our DFT code, started from r²SCAN+rVV10's, with searches for lower electronic states (79 atoms): 34 s on one H100.", "r²SCAN+rVV10 relaxation of the solid metal in our DFT code (1 atoms): 8 s on 8 vCPUs (AMD EPYC)."]}